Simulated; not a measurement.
{"formula": "TlBiP2S7", "space_group": "P2_1/c", "property": "refractive index and optical absorption", "method": {"name": "r²SCAN by independent particles, moved to HSE06's gap, without excitons, local fields, phonons or spin–orbit coupling", "program": "dft", "known_error": "In our tests on 54 crystals with direct gaps over 1.2 eV, it missed the refractive index measured below the gap by 3% on average, while Abbe numbers were about a quarter too high, and absorption near the edge was often only half the measured."}, "notes": ["Local fields, which are strong in a molecule or a molecular ion, would lower the index most along its bonds, and can halve the birefringence. If p, d or f levels of Tl and Bi form a band edge, spin–orbit coupling mixes them, which can brighten a weak or forbidden transition, though not one that parity forbids, and can shrink the spread between polarisations.", "The onsets share the error of HSE06's gap. In our tests on 56 compounds of Tl, Pb or Bi, HSE06 without spin–orbit coupling missed the measured gap by 0.5 eV on average, and was usually too wide.", "Coordinates of k are in the reciprocal axes of the conventional cell.", "The remaining notes are on the crystal's structure and ground state.", "Without spin–orbit coupling, the gap in r²SCAN of a compound of Pb, Bi or Po can be far wider than the real one, as it is in PbTe and Bi₂Te₃.", "With spin–orbit coupling a gap in r²SCAN is usually too narrow, so it needn't be nearer the real one than the gap without."], "caution": "Some of these results are doubtful; see the notes after them.", "structure": {"cell": {"a": 9.602, "b": 12.521, "c": 9.184, "beta": 90.68}, "sites": [["Tl", "4e", 0.1166, 0.1868, 0.1168], ["Bi", "4e", 0.3433, 0.6374, 0.6304], ["P", "4e", 0.2226, 0.6054, 0.9836], ["P", "4e", 0.3208, 0.0356, 0.8011], ["S", "4e", 0.1169, 0.707, 0.1125], ["S", "4e", 0.126, 0.5558, 0.7969], ["S", "4e", 0.1707, 0.5308, 0.4278], ["S", "4e", 0.2464, 0.0475, 0.582], ["S", "4e", 0.3472, 0.1915, 0.848], ["S", "4e", 0.4069, 0.674, 0.9327], ["S", "4e", 0.4983, 0.5517, 0.3128]], "relaxed_in": "r²SCAN", "starting_structure": "a measured one from the Crystallography Open Database"}, "values": {"refractive_index_at_long_wavelengths": 2.55, "electronic_permittivity": 6.53, "refractive_index_at_589_nm": 2.74, "refractive_index_at_589_nm_by_polarisation": {"at 4° from a": 2.69, "along b": 2.72, "nearly perpendicular to the ab plane": 2.82}, "birefringence_at_long_wavelengths": 0.088, "birefringence_at_589_nm": 0.128, "abbe_number": 10, "onset_of_direct_absorption_at_1_per_μm_eV": 3.18, "onset_above_band_gap_eV": 0.16, "onset_of_direct_absorption_at_10_per_μm_eV": 3.39, "direct_absorption_at_589_nm_per_μm": 0, "efficiency_of_an_ideal_solar_cell_0.5_μm_thick_by_direct_absorption_percent": 2.8}, "ground_state": {"method": "r²SCAN", "program": "dft", "energy_above_hull_meV_per_atom": 0, "magnetic_order": "none"}, "notes_on_the_results": {"notes": ["Every transition is moved up by 0.52 eV, which makes the least direct gap 3.09 eV, as in HSE06. The band gap in HSE06 is 3.01 eV, and without phonons nothing is absorbed between the two.", "The transition across r²SCAN's least direct gap, at the zone-boundary point k = (0.5, 0, 0), is forbidden or nearly so: its Kane energy 2|p|²/m is under 0.01 eV. The first transition at that point whose mean Kane energy is 1 eV or more lies 0.69 eV higher.", "Some polarisation reaches 1 per μm at 3.15 eV, and at 3.25 eV all of them do, a spread of 0.10 eV. The first polarisation lies at 20° from c and the last at 17° from a, 86° apart.", "Up to 10 eV, the mean ε₂, smoothed by 0.1 eV, has a peak of 11 at 4.8 eV.", "Sunlight (AM1.5G) offers 1.8 mA/cm² above the band gap of 3.01 eV, of which a film 500 nm thick on a mirror, with no reflection at its front, absorbs 1.1 by direct transitions. With only the radiative loss of a perfect absorber with that gap, a film's efficiency would be 2.8%.", "Spin–orbit coupling, which is left out, narrows the least direct gap by 0.78 eV, and may move the onsets by as much. The Abbe number would be lower, with the edge so near to blue light. A solar cell's efficiency could be far from this one.", "The remaining notes are on the crystal's structure and ground state.", "The ground state's band edges weren't searched for again with spin–orbit coupling, so its gap with that may be too wide."]}, "run_times": {"this_property": ["HSE06 single point with band energies (44 atoms, 4 k-points, bands at 5 k-points): 35 s on 32 vCPUs (AMD EPYC).", "r²SCAN single point with independent-particle optics (44 atoms, 3×3×3 k-mesh, 360 bands, k·p interpolation between the k-points): 69 s on 16 vCPUs (AMD EPYC).", "r²SCAN single point with independent-particle optics (44 atoms, 3×3×3 k-mesh, 1 k-point for the optics, 87 empty bands): 51 s on 16 vCPUs (AMD EPYC).", "Together these used 51 vCPU-minutes."]}}